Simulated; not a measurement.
{"title": "Co-reactant's ligand exchange, on α-cristobalite SiO₂(101) with 4.9 single silanols per nm²: first AlMe₂Cl monomer binds at O–H and loses Me as CH₄; and in this step H₂O replaces the grafted group's Me with OH, releasing CH₄", "sort": "co-reactant's ligand exchange", "process": "Steps of this sort occur in a co-reactant's half-cycle of atomic layer deposition. These molecules and this surface are one of many combinations that were calculated for comparison, and need not be a working process.", "equation": "O–AlMeCl* + H₂O → O–AlCl(OH)* + CH₄", "notation": "A star marks what is bound to the surface. The atoms before a grafted atom count the surface's hydrogens that its ligands have taken, and it may be bonded to more. Me is methyl.", "surface": "α-cristobalite SiO₂(101) with 4.9 single silanols per nm², carrying the product of O–H* + AlMe₂Cl → O–AlMeCl* + CH₄. Its Al atom is bonded to one O and one OH of the face's own", "molecules": ["AlMe₂Cl, chlorodimethylaluminium (DMAC)", "H₂O, water", "CH₄, methane"], "series": [{"series": "on several surfaces: first AlMe₂Cl monomer binds at X–H and loses Me as CH₄; and in this step H₂O replaces the grafted group's Me with OH, releasing CH₄", "what_changes": "the surface", "here": "α-cristobalite SiO₂(101) with 4.9 single silanols per nm²"}, {"series": "on α-cristobalite SiO₂(101) with 4.9 single silanols per nm²: first MMe₂Cl binds at O–H and loses Me as CH₄; and in this step H₂O replaces the grafted group's Me with OH, releasing CH₄", "what_changes": "the central atom M", "here": "Al"}, {"series": "on α-cristobalite SiO₂(101) with 4.9 single silanols per nm²: first AlClL₂ binds at O–H and loses L as HL; and in this step H₂O replaces the grafted group's L with OH, releasing HL", "what_changes": "the ligand L", "here": "Me"}, {"series": "on α-cristobalite SiO₂(101) with 4.9 single silanols per nm²: first a precursor of Al binds at O–H and loses Me as CH₄; and in this step H₂O replaces the grafted group's Me with OH, releasing CH₄", "what_changes": "the rest of the precursor", "here": "AlMe₂Cl monomer"}, {"series": "on α-cristobalite SiO₂(101) with 4.9 single silanols per nm²: first AlMe₂Cl monomer binds at O–H and loses Me as CH₄; and in this step H₂O replaces the grafted group's L with OH, releasing HL", "what_changes": "which ligand L reacts", "here": "Me"}, {"series": "on α-cristobalite SiO₂(101) with 4.9 single silanols per nm²: first AlMe₂Cl monomer binds at O–H and loses Me as CH₄; and in this step HY replaces the grafted group's Me with Y, releasing CH₄", "what_changes": "the molecule HY", "here": "H₂O"}, {"series": "on α-cristobalite SiO₂(101) with 4.9 single silanols per nm²: first AlMe₂Cl monomer binds at O–H and loses Me as CH₄; and in this step H₂O replaces the grafted group's Me with OH, releasing CH₄, with or without a helper, whose own adsorption counts in energies from the gas", "what_changes": "the helping molecule", "here": "none"}], "method": {"slab": "The slab was cut from the bulk crystal, with two sheets of tetrahedra. Its lowest layers are held at the bulk's places, and their cut bonds are capped with H. Its top was annealed with the learned potential PET-MAD-S 1.6, and r²SCAN+rVV10 then chose among several forms. The cell has r²SCAN+rVV10's own lattice constants. For this record DFT relaxed all but the 40 held atoms of the slab's 117 (AlSi₃₂CH₁₈O₆₄Cl), in a periodic cell of 12.86 by 12.86 Å at 99° (1.63 nm²) that is 25 Å high.", "dft": "Plane-wave PAW DFT in our DFT code, with a cutoff of 540 eV (around which the plane waves fade out), the Γ point alone, Gaussian smearing of 0.01 eV and a dipole correction. Each gas is one molecule in a box, at the same cutoff. Structures were converged on r²SCAN+rVV10's own forces, to 0.03 eV/Å unless a doubt says otherwise, by our optimiser, in which a learned potential only chooses the next point. Each energy is then a single point with a search for lower electronic states, magnetic ones included. The values in HSE06-D3(BJ), rev-vdW-DF2, RPBE and ωB97M-V are such single points on r²SCAN+rVV10's structures, and not those methods' own minima or saddles. RPBE has no dispersion term, so can put a state that dispersion binds, as it does a large adsorbed molecule, far too high.", "search": "Paths were searched with the potential PET-MAD (PET-MAD-S 1.6, learned from r²SCAN without spin), with D3(BJ) added. From 3 choices of reacting atoms it relaxed 202 poses with the bonds half made, tried to climb from 32 of them to saddles, and drove the bonds from 20 other starts, and found 42 paths, repeats included. The choices were of these sorts: at the grafted Al, with the molecule's hydrogen going straight to the Me; at the grafted Al, with the molecule's proton passed on by an OH bonded to one Si; at the grafted Al, with the molecule's proton passed on by an OH bonded to one Al and one Si. A second learned potential made 158 further searches for saddles and relaxed 200 poses of the adsorbed gas. 5 of the lowest paths were then tried in DFT. The record gives one that runs downhill from the gas if there is one, and otherwise the lowest, preferring those without side reactions. Each saddle has a negative curvature in DFT, and was followed down on both sides. A lower path, or another reaction altogether, may exist. Any barrier between the gas and the path's start wasn't searched for in DFT.", "clusters": "A value “on a cluster” is the slab's in ωB97M-V, plus the named method's less ωB97M-V's on CH14AlClO4Si2, which is cut from each structure around the reacting atoms, with H on its 7 cut bonds. A gas is its own cluster. Those runs are our DFT code's, all-electron and scalar-relativistic, with the functionals in x2c-TZVPPall with added diffuse functions, and with no counterpoise correction. CCSD(T) is on restricted Hartree–Fock orbitals, with a frozen core and frozen natural orbitals, in x2c-TZVPPall, and MP2 adds the step to x2c-QZVPPall with diffuse functions, without extrapolating. Whatever the cluster leaves out, such as most of a molecule's binding by dispersion, stays the hybrid's. As a test of the cut, the change from r²SCAN+rVV10 to ωB97M-V in the barrier differs by 0.04 eV between cluster and slab, or 3% of that value.", "zero_point_terms": "They are harmonic, from the vibrations of 13 atoms at and around the reacting bonds, with all the others held. Each is for r²SCAN+rVV10's own states, and needn't suit a method whose value is between others.", "warnings": "The optimiser's points go through the program's interface for dynamics, which can warn of a trajectory's energy whenever the search jumps to an unrelated structure. A real change of electronic state at a given structure shows against its single point, and is then listed as a doubt."}, "known_errors": ["This sort of step missed our check against measurements. Against 4 measured apparent activation energies, of silanes with silica's OH and of water with Al–CH₃, with zero-point terms added, r²SCAN+rVV10 was off by 0.27 eV on average (31% of their mean size), and too low in 2. On the same structures the error was 0.26 eV (30%) in HSE06-D3(BJ), 0.28 eV (33%) in rev-vdW-DF2, 0.48 eV (56%) in RPBE. Of 5 differences over 0.3 eV between those cases, r²SCAN+rVV10 had the right sign in 3, and was off by 0.45 eV (55%) on average. One reference was measured in supercritical CO₂, and one is our slope through two measured rates. No barrier of a metal precursor, or on a nitride, was checked. As a rough test of energies, one molecule's ligand exchanges in r²SCAN+rVV10 released this share of a whole cycle's measured heat, which includes the film's condensation: 72% for Al₂O₃.", "In 97 random steps of this kind, searched with one potential, a second search with twice the tries found a path more than 0.1 eV lower, or one with no barrier, in 16, where barriers averaged 0.9 eV. Three slower ones hadn't ended, and neither search can find a mechanism that wasn't among its routes.", "On our structures, mostly of non-metals, VASP's single points repeated 133 of r²SCAN+rVV10's barriers to 0.008 eV on average (1% of their mean size), and 159 reaction energies to 0.012 eV (1%). A finer k-mesh moved such values by under 0.01 eV on average (under 1%), and by 0.17 eV at most.", "Energies are electronic ones, extrapolated to no smearing, with no zero-point, thermal or entropy terms and no spin–orbit coupling. They hold for this slab and coverage, and the slab's size wasn't varied for this case."], "reacting_bonds": {"site_and_mechanism": "at the grafted Al, with the molecule's proton passed on by an OH bonded to one Al and one Si", "bonds_to_form": ["Al112–O118", "H119–O105", "H102–C113"], "bonds_to_break": ["O118–H119", "O105–H102", "Al112–C113"]}, "outcome": "One saddle was found on the path.", "values": [{"quantity": "barrier", "definition": "The energy of the saddle less that of the path's start.", "eV": {"r²SCAN+rVV10": 1.12, "CCSD(T) on a cluster": 1.36, "HSE06-D3(BJ)": 1.21, "rev-vdW-DF2": 1.09, "RPBE": 1.21, "ωB97M-V": 1.35}, "agreement": "The slab's 4 methods with dispersion span 0.26 eV, or 23% of r²SCAN+rVV10's value.", "zero_point_term_to_add_eV": {"r²SCAN+rVV10": -0.13}}, {"quantity": "saddle's energy from the gas", "definition": "The energy of the saddle less that of the reactants apart. It's negative where the saddle lies below the gas's level.", "eV": {"r²SCAN+rVV10": 0.0, "CCSD(T) on a cluster": 0.33, "HSE06-D3(BJ)": 0.11, "rev-vdW-DF2": 0.07, "RPBE": 0.4, "ωB97M-V": 0.31}, "agreement": "The slab's 4 methods with dispersion span 0.31 eV.", "zero_point_term_to_add_eV": {"r²SCAN+rVV10": -0.02}}, {"quantity": "reverse barrier", "definition": "The energy of the saddle less that of the path's end.", "eV": {"r²SCAN+rVV10": 1.65, "CCSD(T) on a cluster": 1.96, "HSE06-D3(BJ)": 1.66, "rev-vdW-DF2": 1.58, "RPBE": 1.67, "ωB97M-V": 1.89}, "agreement": "The slab's 4 methods with dispersion span 0.31 eV, or 19% of r²SCAN+rVV10's value.", "zero_point_term_to_add_eV": {"r²SCAN+rVV10": -0.08}}, {"quantity": "adsorption energy", "definition": "The energy of the path's start less that of the reactants apart. It's negative where the gas binds. The value includes a change of the surface's own, in which O105–Al112 parted. Only places near the reacting sites were searched.", "eV": {"r²SCAN+rVV10": -1.13, "CCSD(T) on a cluster": -1.03, "HSE06-D3(BJ)": -1.1, "rev-vdW-DF2": -1.02, "RPBE": -0.81, "ωB97M-V": -1.04}, "agreement": "The slab's 4 methods with dispersion agree on the sign, and span 0.11 eV, or 10% of r²SCAN+rVV10's value. RPBE, without dispersion, has the same sign as r²SCAN+rVV10.", "zero_point_term_to_add_eV": {"r²SCAN+rVV10": 0.11}}, {"quantity": "reaction energy", "definition": "The energy of the products apart less that of the reactants apart. It's negative where the step releases energy. The surface after was relaxed from this path's end, and may not be in its lowest form.", "eV": {"r²SCAN+rVV10": -1.49, "CCSD(T) on a cluster": -1.46, "HSE06-D3(BJ)": -1.37, "rev-vdW-DF2": -1.37, "RPBE": -1.35, "ωB97M-V": -1.42}, "agreement": "The slab's 4 methods with dispersion agree on the sign, and span 0.12 eV, or 8% of r²SCAN+rVV10's value. RPBE, without dispersion, has the same sign as r²SCAN+rVV10.", "zero_point_term_to_add_eV": {"r²SCAN+rVV10": 0.03}}, {"quantity": "reaction energy to the lowest product found", "definition": "The same equation's energy, to the lowest product of a separate search over sites and conformers, which a learned potential proposed and DFT relaxed. No path to that product was calculated. This case's series take this value. Its route or site, before it relaxed: at the grafted Al, with the molecule's proton passed on by an OH bonded to one Al and one Si. In it O105 is bonded to H119, Si81 and Al112; Al112 is bonded to O98, O118, O105 and Cl117; O118 is bonded to H120 and Al112; H119 is bonded to O105.", "eV": {"r²SCAN+rVV10": -1.67, "HSE06-D3(BJ)": -1.55, "rev-vdW-DF2": -1.57, "RPBE": -1.55, "ωB97M-V": -1.6}, "agreement": "The slab's 4 methods with dispersion agree on the sign, and span 0.12 eV, or 7% of r²SCAN+rVV10's value. RPBE, without dispersion, has the same sign as r²SCAN+rVV10."}, {"quantity": "reaction energy before anything leaves", "definition": "The energy of the path's end less that of the reactants apart.", "eV": {"r²SCAN+rVV10": -1.65, "CCSD(T) on a cluster": -1.62, "HSE06-D3(BJ)": -1.55, "rev-vdW-DF2": -1.51, "RPBE": -1.27, "ωB97M-V": -1.58}, "agreement": "The slab's 4 methods with dispersion agree on the sign, and span 0.14 eV, or 8% of r²SCAN+rVV10's value. RPBE, without dispersion, has the same sign as r²SCAN+rVV10.", "zero_point_term_to_add_eV": {"r²SCAN+rVV10": 0.06}}, {"quantity": "desorption energy of what leaves", "definition": "The energy of the products apart less that of the path's end. It includes the surface's relaxation afterwards, and no barrier to it was searched for.", "eV": {"r²SCAN+rVV10": 0.16, "CCSD(T) on a cluster": 0.16, "HSE06-D3(BJ)": 0.17, "rev-vdW-DF2": 0.14, "RPBE": -0.09, "ωB97M-V": 0.16}, "agreement": "The slab's 4 methods with dispersion agree on the sign, and span 0.03 eV, or 19% of r²SCAN+rVV10's value. RPBE, without dispersion, has the opposite sign to r²SCAN+rVV10.", "zero_point_term_to_add_eV": {"r²SCAN+rVV10": -0.03}}], "rate_constants": {"about": "log₁₀ of rates in s⁻¹ over one saddle at one site, by harmonic transition-state theory. Each takes its method's energies, and r²SCAN+rVV10's quantum vibrations of the atoms that the zero-point terms cover, with those under 50 cm⁻¹ raised to that. The spread is that of the methods with dispersion. It isn't the whole error, since tunnelling, other paths, anharmonic motion and the other atoms' entropy are left out. None is given where a barrier is too low for the theory, or from a molecule that the method binds by under 3kT. They haven't been checked against measurements, and aren't rates of growth or etching.", "tables": [{"of": "From the gas over the saddle. It's for a free site and an ideal gas at 1 Torr, and holds while adsorbed molecules mostly desorb again. None is given where they would mostly fill the site.", "rates": [{"celsius": 200, "log10_per_second": {"r²SCAN+rVV10": null, "CCSD(T) on a cluster": -1.8, "HSE06-D3(BJ)": null, "rev-vdW-DF2": 1.0, "RPBE": -2.5, "ωB97M-V": -1.5}}, {"celsius": 300, "log10_per_second": {"r²SCAN+rVV10": 1.7, "CCSD(T) on a cluster": -1.3, "HSE06-D3(BJ)": 0.7, "rev-vdW-DF2": 1.0, "RPBE": -1.9, "ωB97M-V": -1.1}, "spread_in_decades": 3.0}, {"celsius": 400, "log10_per_second": {"r²SCAN+rVV10": 1.6, "CCSD(T) on a cluster": -1.0, "HSE06-D3(BJ)": 0.7, "rev-vdW-DF2": 1.0, "RPBE": -1.5, "ωB97M-V": -0.8}, "spread_in_decades": 2.6}]}, {"of": "From the path's start over the saddle. The molecule can desorb instead, so this doesn't rank gases by how readily they react.", "rates": [{"celsius": 100, "log10_per_second": {"r²SCAN+rVV10": -1.4, "CCSD(T) on a cluster": -4.6, "HSE06-D3(BJ)": -2.5, "rev-vdW-DF2": -1.0, "RPBE": -2.5, "ωB97M-V": -4.5}, "spread_in_decades": 3.6}, {"celsius": 200, "log10_per_second": {"r²SCAN+rVV10": 1.4, "CCSD(T) on a cluster": -1.2, "HSE06-D3(BJ)": 0.5, "rev-vdW-DF2": 1.7, "RPBE": 0.5, "ωB97M-V": -1.0}, "spread_in_decades": 2.9}, {"celsius": 300, "log10_per_second": {"r²SCAN+rVV10": 3.2, "CCSD(T) on a cluster": 1.1, "HSE06-D3(BJ)": 2.4, "rev-vdW-DF2": 3.4, "RPBE": 2.4, "ωB97M-V": 1.2}, "spread_in_decades": 2.3}, {"celsius": 400, "log10_per_second": {"r²SCAN+rVV10": 4.5, "CCSD(T) on a cluster": 2.7, "HSE06-D3(BJ)": 3.8, "rev-vdW-DF2": 4.7, "RPBE": 3.8, "ωB97M-V": 2.7}, "spread_in_decades": 2.0}]}, {"of": "Backwards from the path's end over the saddle. The molecule can desorb instead, so this doesn't rank gases by how readily they react.", "rates": [{"celsius": 100, "log10_per_second": {"r²SCAN+rVV10": -10.9, "CCSD(T) on a cluster": -15.1, "HSE06-D3(BJ)": -11.0, "rev-vdW-DF2": -10.0, "RPBE": null, "ωB97M-V": -14.2}, "spread_in_decades": 5.1}, {"celsius": 200, "log10_per_second": {"r²SCAN+rVV10": -6.6, "CCSD(T) on a cluster": -9.9, "HSE06-D3(BJ)": -6.8, "rev-vdW-DF2": null, "RPBE": null, "ωB97M-V": -9.2}}, {"celsius": 300, "log10_per_second": {"r²SCAN+rVV10": null, "CCSD(T) on a cluster": null, "HSE06-D3(BJ)": -4.0, "rev-vdW-DF2": null, "RPBE": null, "ωB97M-V": null}}]}]}, "states": {"about": "All of these are r²SCAN+rVV10's, unless a key names another method. An atom's number is its place in the cell, and a bonded neighbour is any atom within about 1.3 times the sum of the covalent radii, which at a saddle can be a mere contact. Energies count from the surface before the step, with any arriving gas far away. An imaginary wavenumber is from DFT's curvature along a direction that the optimiser's model gave, so its size is a lower limit. Stiff vibrations are the harmonic ones above 1300 cm⁻¹, of the atoms around the reacting bonds alone. A slab's gap and edges are those of the whole thin slab at its k-points, surface states and underside included, so they aren't the material's own. Where a molecule has no bound empty level, its LUMO is a state of its box. The dipole is the whole cell's, and is positive where its positive end is on top.", "in_order": [{"state": "the surface before the step", "is": "a minimum", "lengths_Å": {"H102–C113": 2.9, "O105–H102": 0.98, "Al112–C113": 1.93}, "stiff_vibrations_per_cm": [1448, 1450, 3021, 3090, 3091, 3549], "bonded_neighbours_Å": {"H102": "O105 0.98", "O105": "H102 0.98, Si81 1.69, Al112 1.96", "Al112": "O98 1.73, O105 1.96, C113 1.93, Cl117 2.16", "C113": "H114 1.09, H116 1.09, H115 1.09, Al112 1.93"}, "bader_charges_e": {"H102": 0.65, "O105": -1.52, "Al112": 2.5, "C113": -0.75}, "gap_eV": {"r²SCAN+rVV10": 5.53, "HSE06-D3(BJ)": 6.41}, "band_edges_from_the_vacuum_eV": {"r²SCAN+rVV10": {"highest_filled": -7.33, "lowest_empty": -1.79}, "HSE06-D3(BJ)": {"highest_filled": -7.99, "lowest_empty": -1.58}}, "dipole_e_Å": -0.28}, {"state": "the arriving gas", "is": "a molecule of H₂O", "lengths_Å": {"O118–H119": 0.96}, "stiff_vibrations_per_cm": [1642, 3811, 3913], "bonded_neighbours_Å": {"O118": "H119 0.96, H120 0.96", "H119": "O118 0.96"}, "bader_charges_e": {"O118": -1.13, "H119": 0.57}, "homo_lumo_gap_eV": {"r²SCAN+rVV10": 7.22, "HSE06-D3(BJ)": 7.97}}, {"state": "the path's start", "is": "a minimum", "energy_eV": -1.13, "lengths_Å": {"Al112–O118": 1.88, "H119–O105": 1.76, "H102–C113": 4.03, "O118–H119": 0.99, "O105–H102": 0.96, "Al112–C113": 1.93}, "bonded_neighbours_Å": {"H102": "O105 0.96", "O105": "H102 0.96, Si81 1.64", "Al112": "O98 1.71, O118 1.88, C113 1.93, Cl117 2.19", "C113": "H114 1.09, H116 1.09, H115 1.09, Al112 1.93", "O118": "H119 0.99, H120 0.99, Al112 1.88", "H119": "O118 0.99"}, "bader_charges_e": {"H102": 0.63, "O105": -1.45, "Al112": 2.5, "C113": -0.75, "O118": -1.36, "H119": 0.66, "sum over the atoms from the gas": -0.04}, "gap_eV": {"r²SCAN+rVV10": 5.62, "HSE06-D3(BJ)": 6.47}, "dipole_e_Å": -0.14, "other_bonds_since_the_reactants": "O105–Al112 parted"}, {"state": "the saddle", "is": "a saddle", "energy_eV": 0.0, "lengths_Å": {"Al112–O118": 1.82, "H119–O105": 1.44, "H102–C113": 1.34, "O118–H119": 1.06, "O105–H102": 1.32, "Al112–C113": 2.04}, "angles_deg": {"H119–O118–Al112": 101, "C113–Al112–O118": 105, "O118–H119–O105": 154, "H102–O105–H119": 84, "O105–H102–C113": 167, "Al112–C113–H102": 74}, "imaginary_wavenumber_per_cm": 1070, "bonded_neighbours_Å": {"H102": "C113 1.34", "O105": "Si81 1.60", "Al112": "O98 1.70, O118 1.82, C113 2.04, Cl117 2.11", "C113": "H114 1.09, H115 1.09, H116 1.10, H102 1.34, Al112 2.04", "O118": "H120 0.98, H119 1.06, Al112 1.82", "H119": "O118 1.06"}, "bader_charges_e": {"H102": 0.46, "O105": -1.5, "Al112": 2.54, "C113": -0.74, "O118": -1.39, "H119": 0.65}, "gap_eV": {"r²SCAN+rVV10": 6.05, "HSE06-D3(BJ)": 6.92}, "dipole_e_Å": -0.03, "other_bonds_since_the_reactants": "O105–Al112 parted"}, {"state": "the path's end", "is": "a minimum", "energy_eV": -1.65, "lengths_Å": {"Al112–O118": 1.71, "H119–O105": 0.98, "H102–C113": 1.09, "O118–H119": 1.74, "O105–H102": 3.15, "Al112–C113": 3.85}, "bonded_neighbours_Å": {"H102": "C113 1.09", "O105": "H119 0.98, Si81 1.60", "Al112": "O98 1.70, O118 1.71, O106 1.94, Cl117 2.15", "C113": "H102 1.09, H115 1.09, H116 1.09, H114 1.09", "O118": "H120 0.96, Al112 1.71", "H119": "O105 0.98"}, "bader_charges_e": {"H102": 0.02, "O105": -1.5, "Al112": 2.57, "C113": 0.01, "O118": -1.43, "H119": 0.66}, "gap_eV": {"r²SCAN+rVV10": 6.21, "HSE06-D3(BJ)": 7.28}, "dipole_e_Å": -0.04, "other_bonds_since_the_reactants": "O106–Al112 formed, and O105–Al112 parted"}, {"state": "the surface after the step", "is": "a minimum", "lengths_Å": {"Al112–O118": 1.71, "H119–O105": 0.98, "O118–H119": 1.74}, "stiff_vibrations_per_cm": [3391, 3915], "bonded_neighbours_Å": {"O105": "H119 0.98, Si81 1.60", "Al112": "O98 1.70, O118 1.71, O106 1.93, Cl117 2.15", "O118": "H120 0.96, Al112 1.71", "H119": "O105 0.98"}, "bader_charges_e": {"O105": -1.5, "Al112": 2.57, "O118": -1.43, "H119": 0.66}, "gap_eV": {"r²SCAN+rVV10": 6.2, "HSE06-D3(BJ)": 7.27}, "band_edges_from_the_vacuum_eV": {"r²SCAN+rVV10": {"highest_filled": -7.85, "lowest_empty": -1.65}, "HSE06-D3(BJ)": {"highest_filled": -8.78, "lowest_empty": -1.5}}, "dipole_e_Å": -0.04, "other_bonds_since_the_reactants": "O106–Al112 formed, and O105–Al112 parted"}, {"state": "the leaving gas", "is": "a molecule of CH₄", "lengths_Å": {"H102–C113": 1.09}, "bonded_neighbours_Å": {"H102": "C113 1.09", "C113": "H114 1.09, H116 1.09, H115 1.09, H102 1.09"}, "bader_charges_e": {"H102": -0.01, "C113": 0.02}, "homo_lumo_gap_eV": {"r²SCAN+rVV10": 9.74, "HSE06-D3(BJ)": 10.18}}]}, "structures": {"about": "Positions in Å of the reacting groups and the atoms that hold them, with the vacuum along +z. The slab is periodic in its plane, so two bonded atoms may be printed a cell apart. The minima and saddles are r²SCAN+rVV10's.", "the path's start": "Si81 5.08 12.27 12.76; O98 1.19 11.18 13.84; H102 4.88 10.69 14.35; O105 4.80 11.65 14.25; O106 1.33 14.84 14.29; Al112 1.28 11.58 15.51; C113 1.71 10.19 16.78; H114 1.75 10.57 17.81; H115 2.68 9.73 16.57; H116 0.97 9.39 16.77; Cl117 -0.42 12.86 16.01; O118 2.67 12.84 15.50; H119 3.50 12.48 15.09; H120 2.41 13.67 15.03", "the saddle": "Si81 5.06 12.30 12.85; O98 1.29 11.26 13.81; H102 3.99 10.89 14.88; O105 4.75 11.82 14.34; O106 1.24 14.82 14.26; Al112 1.99 11.42 15.35; C113 3.40 9.97 15.66; H114 3.64 10.05 16.72; H115 4.16 9.33 15.19; H116 2.51 9.32 15.54; Cl117 0.59 11.39 16.93; O118 2.91 12.99 15.44; H119 3.81 12.73 14.95; H120 2.46 13.76 15.02", "the path's end": "Si81 5.05 12.27 12.83; O98 1.26 11.55 13.64; H102 2.81 9.37 15.14; O105 4.87 11.59 14.27; O106 0.99 14.51 14.08; Al112 1.32 12.75 14.83; C113 2.07 9.13 15.89; H114 2.17 9.81 16.74; H115 2.22 8.11 16.23; H116 1.07 9.23 15.47; Cl117 -0.41 12.81 16.10; O118 2.85 12.82 15.58; H119 4.19 11.98 14.86; H120 3.03 13.30 16.40"}, "run_times": ["search for the lowest product with the learned potential PET-MAD and D3(BJ), 2 runs (120 to 122 atoms): 404 to 729 s each on 16 vCPUs (AMD EPYC).", "first guesses at the step's saddles with the learned potential PET-MAD and D3(BJ), 2 runs (120 to 122 atoms): 319 to 326 s each on 16 vCPUs (Intel Xeon).", "relaxations with a learned potential, and not DFT, 3 runs (115 to 120 atoms): 33 to 54 s each on one shared H100.", "checks of the proposed structures with the learned potential PET-MAD and D3(BJ), 3 runs (120 to 122 atoms): 39 to 373 s each on 8 vCPUs (AMD EPYC, Intel Xeon).", "r²SCAN+rVV10 relaxation in our DFT code, with the learned potential PET-MAD choosing the steps, 15 runs (112 to 120 atoms): 32 to 64 s each on 16 vCPUs (AMD EPYC, Intel Xeon).", "r²SCAN+rVV10 single point in our DFT code, with a search for lower electronic states, 18 runs (112 to 120 atoms): 43 to 86 s each on 16 vCPUs (AMD EPYC).", "r²SCAN+rVV10 relaxation of a molecule in our DFT code, with the learned potential PET-MAD choosing the steps, 4 runs (3 to 10 atoms): 12 to 34 s each on 8 vCPUs (AMD EPYC).", "r²SCAN+rVV10 single point of a molecule in our DFT code, with a search for lower electronic states, 4 runs (3 to 10 atoms): 15 to 28 s each on 8 vCPUs (AMD EPYC).", "search for the step's paths with the learned potential PET-MAD and D3(BJ) (120 atoms): 4,637 s on 16 vCPUs (Intel Xeon).", "searches for saddles and their ends with a learned potential, and not DFT, 3 runs (120 atoms): 21 to 413 s each on one shared H100.", "turning groups about their bonds, with no energies: 3 s on 4 vCPUs (AMD EPYC).", "r²SCAN+rVV10 search for saddles and their ends in our DFT code, with the learned potential PET-MAD choosing the steps (120 atoms): 1,061 s on 16 vCPUs (AMD EPYC).", "rev-vdW-DF2 single point in our DFT code, with a search for lower electronic states, 2 runs (115 to 117 atoms): 38 to 53 s each on 16 vCPUs (AMD EPYC, Intel Xeon).", "RPBE single point in our DFT code, with a search for lower electronic states, 2 runs (115 to 117 atoms): 34 to 35 s each on 16 vCPUs (AMD EPYC).", "HSE06-D3(BJ) single point in our DFT code, with a search for lower electronic states, 2 runs (115 to 117 atoms): 14 to 19 s each on one H200.", "ωB97M-V single point in our DFT code, with a search for lower electronic states, 2 runs (115 to 117 atoms): 27 to 29 s each on one H200.", "rev-vdW-DF2 single point of a molecule in our DFT code, with a search for lower electronic states, 2 runs (3 to 5 atoms): 11 s each on 8 vCPUs (AMD EPYC).", "RPBE single point of a molecule in our DFT code, with a search for lower electronic states, 2 runs (3 to 5 atoms): 6 to 7 s each on 8 vCPUs (AMD EPYC).", "HSE06-D3(BJ) single point of a molecule in our DFT code, with a search for lower electronic states, 2 runs (3 to 5 atoms): 12 s each on 8 vCPUs (AMD EPYC).", "ωB97M-V single point of a molecule in our DFT code, with a search for lower electronic states, 2 runs (3 to 5 atoms): 30 to 34 s each on 8 vCPUs (AMD EPYC).", "rev-vdW-DF2 single points on 4 structures in our DFT code, with a search for lower electronic states (120 atoms): 185 s on 16 vCPUs (AMD EPYC).", "RPBE single points on 4 structures in our DFT code, with a search for lower electronic states (120 atoms): 131 s on 16 vCPUs (AMD EPYC).", "HSE06-D3(BJ) single points on 4 structures in our DFT code, with a search for lower electronic states (120 atoms): 72 s on one H200.", "ωB97M-V single points on 4 structures in our DFT code, with a search for lower electronic states (120 atoms): 126 s on one H200.", "r²SCAN+rVV10 force constants by finite differences in our DFT code, 5 runs (115 to 120 atoms): 507 to 761 s each on 16 vCPUs (AMD EPYC).", "r²SCAN+rVV10 force constants by finite differences in our DFT code, 2 runs (3 to 5 atoms): 35 to 54 s each on 8 vCPUs (AMD EPYC).", "single points of a molecule or a capped cluster in HSE06-D3(BJ), ωB97M-V, r²SCAN+rVV10, in a triple-zeta basis, in our DFT code, 7 runs (3 to 23 atoms): 3 to 28 s each on 8 vCPUs (AMD EPYC).", "CCSD(T) of a molecule or a capped cluster in a triple-zeta basis, with MP2 in a quadruple-zeta one, in our DFT code, 5 runs (18 to 23 atoms): 58 to 184 s each on 16 vCPUs (AMD EPYC).", "CCSD(T) of a molecule or a capped cluster in a triple-zeta basis, with MP2 in a quadruple-zeta one, in our DFT code, 2 runs (3 to 5 atoms): 4 s each on 8 vCPUs (AMD EPYC)."]}